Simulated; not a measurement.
{"formula": "MgMo3S4", "space_group": "P-1", "property": "doping limits", "method": {"name": "r²SCAN supercells of the charged native defects, at one k-point, corrected for their size, and set against HSE06's band edges", "program": "VASP 6.6.1, with our DFT code for the band edges and the permittivity, and pydefect 0.10.1 for the correction", "known_error": "Where two crystals' limits differed by 0.75 eV or more, the one with the lower value had reached the higher measured carrier density in 26 of 26 p-type pairs, mostly against three oxides, and 36 of 47 n-type ones, and in wide gaps the limits can be too hopeful by 0.7 eV or more."}, "notes": ["A limit is the Fermi level at which the first of these native defects costs nothing, and says nothing of whether a dopant dissolves or is shallow.", "The remaining notes are on the crystal's structure and ground state.", "The gap in r²SCAN is typically 20 to 30% too narrow, by our tests."], "caution": "The crystal's structure or ground state is in some doubt; see the notes after the results.", "structure": {"cell": {"a": 6.691, "b": 6.627, "c": 6.571, "alpha": 98.09, "beta": 90.94, "gamma": 100.07}, "sites": [["Mg", "2i", 0.1026, 0.291, -0.0169], ["Mo", "2i", 0.2359, 0.0313, 0.4164], ["Mo", "2i", 0.3962, 0.7282, 0.5411], ["Mo", "2i", 0.4562, 0.0957, 0.7694], ["S", "2i", 0.1128, 0.8767, 0.7312], ["S", "2i", 0.2101, 0.673, 0.2027], ["S", "2i", 0.2894, 0.3616, 0.636], ["S", "2i", 0.402, 0.2061, 0.1441]], "relaxed_in": "r²SCAN", "starting_structure": "a calculated one from the Materials Project"}, "values": {"host_band_gap_eV": 1.89, "p_type_limit_above_valence_band_eV": 0.04, "n_type_limit_below_conduction_band_eV": 1.19, "growth_for_these_limits": "the best for each doping"}, "ground_state": {"method": "r²SCAN", "program": "our DFT code", "energy_above_hull_meV_per_atom": 0, "magnetic_order": "none"}, "notes_on_the_results": {"notes": ["The limits are from vacancies of Mg, Mo and S; interstitial Mg, Mo and S; the antisites Mg on Mo, Mg on S, Mo on Mg, Mo on S, S on Mg and S on Mo. Of the sites of S, only three were calculated. Net charges are in brackets, with any spin. The elements' usual charges are no guide here, so each is taken with its electrons paired at growing charges of both signs, up to one that is too great for it, and beyond 4 only as far as its ions' full charges lead. One that involves only Mg keeps its usual charge, though. Unpaired electrons are tried where one of those states has a level for them. A listed state needn't be the defect's stable one anywhere in the gap, and at a high charge may include carriers that the host traps beside it. A defect that rebuilds its bonds in a way that wasn't calculated may cost less, which would make a limit too hopeful. The supercell has 48 atoms, and its images lie 9.5 Å apart. There, at one mean-value k-point, away from Γ, VASP relaxed 268 defect structures with PBEsol, and then, with r²SCAN, each defect's best at each charge that it held. A relaxation stops, often at its first step in the second functional, once it is predicted to gain under 4 meV more in the first or 8 meV in the second, and that gain is counted. One that runs out of steps may have up to 50 meV left. The size correction (after Kumagai and Oba) uses a static permittivity of 15 to 26 by axis.", "Aligned by the mean electrostatic potential, HSE06's valence-band top lies 0.37 eV below r²SCAN's, and its conduction-band bottom 0.19 eV above r²SCAN's, whose gap is 1.33 eV with the supercell's settings. The chemical potentials are bounded by the crystal's competing phases, calculated in our DFT code with r²SCAN at 0 K. Any lower form of its own formula is ignored.", "p-type limit: 0.04 eV, counted from the valence-band top into the gap. With the Fermi level there, interstitial Mg (2+) costs nothing. By HSE06's edges that is too near the edge to tell whether p-type doping is hindered. This is in the growth that favours p-type doping most, with chemical potentials, counted from the elements at 0 K, of −2.02 eV for Mg, 0.00 eV for Mo and −1.47 eV for S, in equilibrium with elemental Mo and solid MoS₂ from the Materials Project.", "In that growth, with the Fermi level at the valence-band top, the formation energies, in the order in which the donors would pin it, are −0.09 eV for interstitial Mg (2+), 0.74 eV for Mo on Mg (2+, spin 1), 1.51 eV for interstitial Mo (4+, spin 1), 1.14 eV for interstitial Mo (3+, spin 1/2), 2.48 eV for interstitial Mo (5+, spin 1/2), 1.11 eV for interstitial Mo (2+, spin 1), 0.60 eV for Mo on Mg (+, spin 3/2), 5.68 eV for Mo on S (6+), 1.91 eV for Mg on Mo (2+), 2.16 eV for Mg on S (2+), 3.32 eV for Mo on S (3+, spin 1/2), 5.17 eV for Mo on S (4+), 3.10 eV for Mo on S (2+), 3.22 eV for interstitial S (2+), 2.12 eV for Mg on Mo (+, spin 1/2), 2.13 eV for interstitial Mo (+, spin 1/2), 4.81 eV for S on Mo (2+), 3.16 eV for Mg on S (+, spin 1/2), 3.58 eV for Mo on S (+, spin 1/2) and 3.92 eV for S on Mg (+, spin 1/2). Where a defect costs more at a greater charge, by these energies it never takes that charge with the Fermi level in the gap. Interstitial Mg (2+) has 6 S at 2.51 to 2.67 Å and 2 Mo at 2.87 Å.", "n-type limit: 1.19 eV, counted from the conduction-band bottom into the gap. With the Fermi level there, the Mg vacancy (2−) costs nothing. This is in the growth that favours n-type doping most, with chemical potentials, counted from the elements at 0 K, of −1.85 eV for Mg, 0.00 eV for Mo and −1.51 eV for S, in equilibrium with elemental Mo and solid MgS from the Materials Project.", "In that growth, with the Fermi level at the conduction-band bottom, the formation energies, in the order in which the acceptors would pin it, are −2.38 eV for the Mg vacancy (2−), 0.71 eV for the Mo vacancy (3−, spin 1/2), 1.02 eV for the Mo vacancy (4−), 1.52 eV for S on Mg (4−), 0.80 eV for the Mo vacancy (2−, spin 1), 0.87 eV for S on Mg (2−), 1.43 eV for Mo on Mg (3−, spin 1/2), 2.09 eV for Mo on Mg (4−), 1.16 eV for Mo on Mg (2−), 1.92 eV for the S vacancy (3−, spin 1/2), 2.80 eV for the S vacancy (4−), 2.12 eV for Mg on Mo (3−, spin 1/2), 1.47 eV for the S vacancy (2−, spin 1), 2.98 eV for Mg on Mo (4−), 1.94 eV for Mg on Mo (2−), 4.04 eV for S on Mo (4−), 2.29 eV for S on Mo (2−), 1.23 eV for Mo on Mg (−, spin 3/2), 1.24 eV for the Mo vacancy (−, spin 1/2), 5.11 eV for Mo on S (4−), 4.03 eV for Mo on S (3−, spin 1/2), 4.09 eV for S on Mo (3−, spin 1/2), 2.83 eV for interstitial S (2−), 1.47 eV for the S vacancy (−, spin 1/2), 3.66 eV for Mo on S (2−, spin 1), 3.75 eV for interstitial Mo (2−), 2.09 eV for Mg on Mo (−, spin 1/2), 4.55 eV for Mg on S (2−), 2.41 eV for S on Mg (−, spin 1/2), 2.76 eV for S on Mo (−, spin 1/2), 3.29 eV for interstitial S (−, spin 1/2), 3.42 eV for interstitial Mo (−, spin 1/2), 3.96 eV for Mo on S (−, spin 3/2) and 4.23 eV for Mg on S (−, spin 1/2). Where a defect costs more at a greater charge, by these energies it never takes that charge with the Fermi level in the gap. Around the Mg vacancy (2−), its 5 nearest S (at first 2.44 to 2.70 Å away) move by under 0.05 Å on average.", "The Mo vacancy (2+), the Mo vacancy (+), the S vacancy (2+), the S vacancy (+), interstitial Mo (6+), interstitial S (4+), interstitial S (+), interstitial S (3+), Mg on Mo (4+), Mg on Mo (3+), Mg on S (4+), Mg on S (3+), Mo on Mg (4+), Mo on Mg (3+), Mo on S (8+), Mo on S (5+), Mo on S (7+), S on Mg (2+), S on Mo (4+), S on Mo (+) and S on Mo (3+) are left out, since each doesn't hold that charge here, and takes electrons from the valence band or from distant atoms. The Mo vacancy (6−), the Mo vacancy (5−), interstitial Mo (4−), interstitial Mo (3−), interstitial S (4−), interstitial S (3−), Mg on S (4−), Mg on S (3−), S on Mg (3−), S on Mo (6−) and S on Mo (5−) are left out, since each doesn't hold that charge here, and gives electrons to the conduction band or to distant atoms. Whether a defect holds a charge was tested only in PBEsol or r²SCAN, so a state that is left out might be held with the Fermi level between r²SCAN's band edge and HSE06's. The p-type limit lies beyond r²SCAN's own band edge, so such a state could pin the Fermi level sooner. A hole or an electron in a wide orbital that is made of a band's own states is taken to move with that band's edge from r²SCAN to HSE06. The formation energies above include that change, which is 0.37 eV for interstitial Mo (4+, spin 1), 1.11 eV for interstitial Mo (5+, spin 1/2), 0.37 eV for Mo on Mg (2+, spin 1), 1.48 eV for Mo on S (4+), 1.48 eV for Mo on S (6+), 0.37 eV for Mo on S (3+, spin 1/2), 1.11 eV for S on Mg (+, spin 1/2), 0.74 eV for S on Mo (2+), 0.76 eV for the S vacancy (4−), 0.38 eV for the S vacancy (3−, spin 1/2), 0.38 eV for interstitial Mo (2−), 0.38 eV for Mg on Mo (4−), 0.38 eV for Mg on S (2−), 0.19 eV for Mg on S (−, spin 1/2), 0.38 eV for Mo on Mg (4−), 0.19 eV for Mo on Mg (3−, spin 1/2), 0.76 eV for Mo on S (4−), 0.19 eV for Mo on S (3−, spin 1/2) and 0.37 eV for S on Mg (−, spin 1/2).", "The remaining notes are on the crystal's structure and ground state.", "The crystal's relaxation moved far from the starting structure."]}, "run_times": {"this_property": ["Our DFT code, r²SCAN single point (16 atoms, 36 k-points): 9 s on 4 vCPUs (AMD EPYC).", "Our DFT code, HSE06 single point with band energies (16 atoms, 60 k-points, bands at 10 k-points): 6.1 min on 16 vCPUs (Intel Xeon).", "Our DFT code, r²SCAN single point with band energies (16 atoms, 80 k-points, bands at 4 k-points): 5 s on 16 vCPUs (AMD EPYC).", "Our DFT code, r²SCAN DFPT Γ-point phonons, permittivity and Born charges with their ground state (16 atoms, 90 k-points, further k-points of its own for the field's response): 74 s on 16 vCPUs (AMD EPYC).", "pydefect, finite-size charge corrections, 342 runs: 2 to 4 s each on 4 vCPUs, summing to 16 min.", "Its runs, timed or not, include those on the perfect crystal, and any on an element, but not those behind its hull of competing phases."]}}